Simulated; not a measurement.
{"property": "formation energy and charge levels of a defect in a 2D semiconductor or insulator", "host": "monolayer WSi₂N₄ (MoSi₂N₄ type (α₁))", "formula": "WSi2N4", "defect": "a vacancy on an outer site of N", "symbol": "v_N", "series": ["Atoms on an outer site of N, in monolayer WSi₂N₄, with what is put in changing", "Monolayers with a vacancy on the site of an anion, with the host changing"], "method": "Plane-wave PAW DFT in our DFT code, on a free-standing monolayer that repeats only in its plane, with no symmetry and no vibrations. r²SCAN+rVV10 made 62 rough relaxations in a cell of 112 sites at one k-point, from different sites, remade bonds, random moves and net spins, and from the lowest neutral shapes among 120 relaxations in the learned potential PET-MAD and in another. r²SCAN+rVV10 relaxed the lowest few at each charge in the main cell of 252 sites at Γ, and HSE06, which has no dispersion here, relaxed the lowest few of those, and each charge's shape at the next. r²SCAN+rVV10 also tried HSE06's lowest. rev-vdW-DF2 relaxed only r²SCAN+rVV10's lowest, or failing that HSE06's. Each of these three functionals has its own lattice, which is held. Forces were brought under 0.025 eV/Å. The charges from −2 to +2 were tried. The screened hybrid is a single point on HSE06's structure. It is r²SCAN with a share of exact exchange that follows the sheet's calculated screening, from 11% at short range to 100% at long range. Spin–orbit coupling is only in the values that name it, which are single points with any moment along the normal. Each listed charge's lowest state in the main cell was tested by our DFT code's search for lower electronic states. A charged cell is corrected to a lone defect by our own form of the dielectric-slab correction (after Komsa and others, Phys. Rev. X 4, 031044), with r²SCAN+rVV10's static polarisabilities and the far atoms' potentials.", "lab_check_and_known_error": "This kind missed its lab check for levels, sites and ionisation energies, and passed it for the type of doping. The levels were measured by tunnelling in Mo and W dichalcogenides on substrates, while these sheets are free, and are themselves uncertain by 0.1 to 0.35 eV. With spin–orbit shifts added, HSE06's one-electron levels missed 21 measured depths by 0.30 eV on average (14% of the gap, against a mark of 10%), mostly by being shallower, and ordered 87% of clearly different pairs rightly. Its charge transition levels missed 12 by 0.29 eV (15%), the screened hybrid's by 0.27 (14%), and both ordered only 55% rightly. HSE06 had the measured type of doping in 24 of 26 cases, and the site, shape or spin in 10 of 14, some of them measured on thicker crystals, and two hosts' ionisation energies missed by 3% on average. Before doubtful measurements were set aside those were 25 of 29, 10 of 15 and, for three hosts, 6%. No formation energy was checked against a measurement. In r²SCAN+rVV10, and mostly in Mo and W dichalcogenides, a cell about twice as large moved formation energies and levels by 0.02 eV on average (under 1% of the mean energy or gap), though a shallow carrier's can move by 0.2. In that functional VASP repeated 49 formation energies to 0.02 eV on average (0.7% of their mean size), and 99 levels to under 0.01 eV (0.3% of the gap). In 59 cases from across this kind, a search with three times the starts found an HSE06 state that was over 0.1 eV lower (4% of a typical gap) at 10 of 195 charges, by up to 0.85 eV, though at none in a Mo or W dichalcogenide.", "definitions": "A defect counts as named while its guests stay near their sites and no other atom leaves its own by most of a bond. Other defects of the same atoms, such as swaps, weren't searched in full. Charge transition levels are thermodynamic, between the lowest shapes and spins found at each charge, and include the weakly screened energy of charging a sheet in vacuum. Of the band gaps, only the screened hybrid's and G₀W₀'s have that energy too, so a level just beyond another method's edge (a negative depth) can be inside a free sheet's gap. The screened hybrid's depths can be a few tenths of an eV too large, as its gap is mostly wider than G₀W₀'s and lacks spin–orbit coupling. A substrate or a dielectric would narrow the gap, and make donors and acceptors shallower. A carrier spreads over the cell if its mean weight on the outer half of the atoms is over 60% of that on all. A charge that is only such a carrier isn't counted, and a method that doesn't hold a charge has no value for its levels. A defect that is positive at mid-gap acts as a donor, and one that is negative as an acceptor, while a neutral one may still be a deep trap. There two charges are given where a level lies within 0.1 eV, and a neutral defect's spread carrier counts as given up. The screening length is 2π times the in-plane polarisability. One-electron levels are Kohn–Sham eigenvalues above that method's valence band, aligned by the far atoms with no charge correction. They're among the ten bands on either side of the last filled one, less those that spread over the cell. Without spin or spin–orbit coupling each holds two electrons. HSE06's solid reservoirs have r²SCAN+rVV10's cells, which are scaled to its own minimum unless they hold layers, chains or molecules. In a limit that is rich in one of the host's elements, the monolayer sets the other's, and no further compound is considered. A method in which the monolayer is unstable against its elements has no such limits. Heights count from the bent sheet, and nearest atoms are in Å from the defect's middle, with z along the normal. Moments are Hirshfeld's. A small v is a vacancy.", "notes": ["At the charge +2, r²SCAN+rVV10 didn't hold a further hole at the defect.", "In r²SCAN+rVV10 the level to the charge -2 lies well inside the conduction band, and isn't listed."], "host_values": {"lattice_constants_Å": {"HSE06": [2.889], "r²SCAN+rVV10": [2.892], "rev-vdW-DF2": [2.907]}, "bonds_in_HSE06_Å": {"Si–N": [1.73, 1.74], "W–N": [2.08]}, "band_gap_eV": {"HSE06": 2.64, "screened hybrid": 3.26, "r²SCAN+rVV10": 2.24, "rev-vdW-DF2": 2.08, "r²SCAN+rVV10 with spin–orbit coupling": 2.23, "G₀W₀ from r²SCAN, on HSE06's structure": 3.07}, "valence_band_from_the_vacuum_eV": {"HSE06": -5.48, "screened hybrid": -5.79, "r²SCAN+rVV10": -5.22, "rev-vdW-DF2": -5.35, "r²SCAN+rVV10 with spin–orbit coupling": -5.22}, "static_screening_length_in_r²SCAN+rVV10_Å": 46.8, "formation_energy_eV_per_formula_unit": {"HSE06": -7.08, "r²SCAN+rVV10": -7.95, "rev-vdW-DF2": -7.24}}, "formation_energy_when_neutral_eV": {"from N₂ gas": {"HSE06": 5.54, "r²SCAN+rVV10": 5.72, "rev-vdW-DF2": 5.28}}, "charge_with_the_Fermi_level_at_mid_gap": {"HSE06": "0 or -1", "screened hybrid": "0 or -1", "r²SCAN+rVV10": "0 or -1", "rev-vdW-DF2": "-1"}, "charges_stable_within_the_gap": {"HSE06": [1, 0, -1], "screened hybrid": [1, 0, -1]}, "charge_transition_levels": [{"transition": "(+1/0)", "from_the_vacuum_eV": {"HSE06": -5.17, "screened hybrid": -5.2, "r²SCAN+rVV10": -5.19, "rev-vdW-DF2": -5.34, "r²SCAN+rVV10 with spin–orbit coupling": -5.19}, "above_the_valence_band_eV": {"HSE06": 0.31, "screened hybrid": 0.6, "r²SCAN+rVV10": 0.02, "rev-vdW-DF2": 0.01, "r²SCAN+rVV10 with spin–orbit coupling": 0.02}, "below_the_conduction_band_eV": {"HSE06": 2.32, "screened hybrid": 2.66, "r²SCAN+rVV10": 2.22, "rev-vdW-DF2": 2.07, "r²SCAN+rVV10 with spin–orbit coupling": 2.2}}, {"transition": "(0/-1)", "from_the_vacuum_eV": {"HSE06": -4.18, "screened hybrid": -4.07, "r²SCAN+rVV10": -4.11, "rev-vdW-DF2": -4.48, "r²SCAN+rVV10 with spin–orbit coupling": -4.11}, "above_the_valence_band_eV": {"HSE06": 1.3, "screened hybrid": 1.72, "r²SCAN+rVV10": 1.11, "rev-vdW-DF2": 0.87, "r²SCAN+rVV10 with spin–orbit coupling": 1.11}, "below_the_conduction_band_eV": {"HSE06": 1.34, "screened hybrid": 1.54, "r²SCAN+rVV10": 1.13, "rev-vdW-DF2": 1.21, "r²SCAN+rVV10 with spin–orbit coupling": 1.12}}], "agreement_of_the_methods": "HSE06, r²SCAN+rVV10 and rev-vdW-DF2 agree on the sign of the formation energy from the elements, and span 0.44 eV, or 8% of the largest. HSE06, screened hybrid, r²SCAN+rVV10 and rev-vdW-DF2 agree on its charge at mid-gap, though a level lies close to there. From the vacuum, the 4 functionals' (+1/0) levels span 0.17 eV, or 6% of HSE06's gap. From the vacuum, the 4 functionals' (0/-1) levels span 0.41 eV, or 16% of HSE06's gap.", "states": [{"charge": 1, "method": "HSE06", "net_spin_μB": 0, "structure": "A site of N is empty, and around it Si–Si is 2.94 Å, against 2.89 Å in the perfect sheet.", "one_electron_levels_in_the_gap_eV": {"HSE06": ["1.46 (×2): empty, 65% on Si, 30% on N, 6% on W"], "r²SCAN+rVV10 with spin–orbit coupling": ["0.94 (×4): empty"]}, "charge_correction_eV": 1.14, "nearest_atoms": ["Si 1.47 0.85 2.92", "Si -1.47 0.85 2.92", "Si 0.00 -1.70 2.92", "N -1.42 0.82 1.22", "N 0.00 -1.64 1.22", "N 1.42 0.82 1.22", "N 2.87 0.00 3.46", "N 1.43 2.48 3.46", "N -1.43 2.49 3.46", "N 1.44 -2.48 3.46", "N -2.87 0.00 3.46", "N -1.44 -2.48 3.46"]}, {"charge": 0, "method": "HSE06", "net_spin_μB": 1, "structure": "A site of N is empty, and around it Si–Si is 2.59, 2.91 and 2.93 Å, against 2.89 Å in the perfect sheet.", "largest_moments_μB": ["Si 0.34", "Si 0.14", "Si 0.14"], "one_electron_levels_in_the_gap_eV": {"HSE06": ["2.27: up, empty, 62% on Si, 31% on N, 7% on W", "1.81: down, empty, 65% on Si, 29% on N, 6% on W", "2.42: down, empty, 61% on Si, 30% on N, 8% on W"], "r²SCAN+rVV10 with spin–orbit coupling": ["1.44: empty", "1.69: empty", "1.84: empty"]}, "nearest_atoms": ["Si -0.12 -1.56 2.96", "Si -1.43 0.67 2.96", "Si 1.50 0.85 2.96", "N -0.01 -1.63 1.23", "N -1.43 0.81 1.23", "N -1.41 2.39 3.46", "N 1.37 -2.41 3.46", "N 1.45 0.84 1.23", "N 1.48 2.52 3.47", "N -1.49 -2.52 3.48", "N 2.94 0.02 3.47", "N -2.94 -0.03 3.48"]}, {"charge": -1, "method": "HSE06", "net_spin_μB": 0, "structure": "A site of N is empty, and around it Si–Si is 2.48 (×2) and 3.04 Å, against 2.89 Å in the perfect sheet. Of the host's atoms, these have drawn together: Si–Si from 2.89 to 2.48 Å (×2).", "one_electron_levels_in_the_gap_eV": {"HSE06": ["0.29: filled, 64% on Si, 31% on N, 6% on W"], "r²SCAN+rVV10 with spin–orbit coupling": ["0.37 (×2): filled"]}, "charge_correction_eV": 1.11, "nearest_atoms": ["Si 0.00 -1.32 3.01", "Si -1.52 0.65 2.97", "Si 1.52 0.65 2.97", "N 0.00 -1.60 1.25", "N -1.45 2.39 3.46", "N 1.45 2.39 3.46", "N -1.46 0.83 1.22", "N 1.46 0.83 1.22", "N 1.42 -2.45 3.50", "N -1.42 -2.45 3.50", "N 3.04 -0.02 3.50", "N -3.04 -0.02 3.50"]}], "run_times": ["r²SCAN+rVV10 single point in our DFT code (112 atoms): 21 s on 4 vCPUs (AMD EPYC).", "r²SCAN+rVV10 rough relaxations of the search, up to eight in turn, in our DFT code, 15 runs (111 atoms): 80 to 2,247 s each on 4 vCPUs (AMD EPYC, Intel Xeon).", "relaxations with a learned potential, and not DFT (111 atoms): 10 s on one shared H100.", "relaxations with the learned potential PET-MAD, and not DFT (111 atoms): 145 s on 16 vCPUs (Intel Xeon).", "r²SCAN+rVV10 single point in our DFT code, 5 runs (251 to 252 atoms): 49 to 171 s each on 16 vCPUs (AMD EPYC, Intel Xeon).", "r²SCAN+rVV10 relaxation in our DFT code, 6 runs (251 atoms): 74 to 684 s each on 16 vCPUs (AMD EPYC, Intel Xeon).", "HSE06 single point in our DFT code (252 atoms): 15 s on one H200.", "HSE06 relaxation in our DFT code, 7 runs (251 atoms): 12 to 24 s each on one H200.", "HSE06 search for a lower electronic state in our DFT code (251 atoms): 65 s on one H100.", "r²SCAN+rVV10 search for a lower electronic state in our DFT code, 3 runs (251 atoms): 229 to 644 s each on 16 vCPUs (AMD EPYC, Intel Xeon).", "screened hybrid single point in our DFT code (252 atoms): 31 s on one H200.", "screened hybrid single point with a search for a lower electronic state in our DFT code, 2 runs (251 atoms): 46 to 50 s each on one H200.", "rev-vdW-DF2 single point in our DFT code (252 atoms): 57 s on 16 vCPUs (AMD EPYC).", "rev-vdW-DF2 relaxation with a search for a lower electronic state in our DFT code, 3 runs (251 atoms): 178 to 184 s each on 16 vCPUs (AMD EPYC, Intel Xeon).", "r²SCAN+rVV10 spin–orbit single point in our DFT code (252 atoms): 18 s on one H200.", "r²SCAN+rVV10 spin–orbit single point with a search for a lower electronic state in our DFT code, 2 runs (251 atoms): 21 to 33 s each on one H200.", "HSE06 search for a lower electronic state in our DFT code, 2 runs (251 atoms): 43 to 64 s each on one H200.", "screened hybrid single point with a search for a lower electronic state in our DFT code (251 atoms): 116 s on one H100.", "r²SCAN+rVV10 spin–orbit single point with a search for a lower electronic state in our DFT code (251 atoms): 24 s on one H100."]}